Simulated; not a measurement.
{"formula": "LaPt2Ge2", "space_group": "P4/nmm", "property": "relaxed structure and formation energy", "method": {"name": "r²SCAN", "program": "our DFT code", "known_error": "On alloys and other crystals with few anions or none in our tests, it missed measured formation enthalpies by 0.05 eV per atom and volumes by 1.5% on average. Its competing phases and elements may have used one too. Put on one zero, their energies agreed within 0.13 meV per atom in nine of ten, but about one magnetic run in fifty ended in another state."}, "notes": ["A learned potential took the relaxation's first steps, and DFT finished it. No distortion of lower symmetry was looked for, except any that an order of spins or orbitals brings, so the crystal may be unstable against one.", "The values with spin–orbit coupling rest on a further run, with no atom moved. All the others leave it out. In our tests on six compounds, our DFT code and VASP differed by 0.01 eV per atom on average in the coupling's effect on the formation energy.", "The hull is built from a list of measured and predicted phases of these elements, in the same method. Most of those were relaxed by a learned potential and then loosely by DFT, which in a few left the potential's cell as it was.", "In our tests the cohesive energies of 22 transition metals missed by 0.4 eV per atom on average, and a compound carries its elements' errors in proportion.", "The states at the Fermi level are averaged over about 0.1 eV.", "A label such as Pt1 counts that element's sites, in the structure's order.", "The formation energy is relative to double hcp La, fcc Pt and diamond Ge.", "A real form can lie above another if it is made at high pressure or temperature. DFT can also misrank two forms, as r²SCAN puts rutile above anatase, and hcp Co above bcc."], "structure": {"origin_choice": 2, "cell": {"a": 4.424, "c": 9.946}, "sites": [["La", "2c", 0.25, 0.25, 0.2547], ["Pt", "2a", 0.75, 0.25, 0], ["Pt", "2c", 0.25, 0.25, 0.6208], ["Ge", "2b", 0.75, 0.25, 0.5], ["Ge", "2c", 0.25, 0.25, 0.8719]], "relaxed_in": "r²SCAN", "before_relaxation": {"source": "a calculated one from the Materials Project", "space_group": "P4/nmm", "origin_choice": 2, "cell": {"a": 4.444, "c": 10.106}, "sites": [["La", "2c", 0.25, 0.25, 0.2536], ["Pt", "2a", 0.75, 0.25, 0], ["Pt", "2c", 0.25, 0.25, 0.6223], ["Ge", "2b", 0.75, 0.25, 0.5], ["Ge", "2c", 0.25, 0.25, 0.8686]]}}, "values": {"formation_energy_eV_per_atom": -1.033, "energy_above_hull_meV_per_atom": 12, "cohesive_energy_eV_per_atom": 5.64, "band_gap_eV": 0.0, "states_at_fermi_level_per_eV_per_atom": 0.53, "unenhanced_sommerfeld_coefficient_mJ_per_K2_per_mol_of_atoms": 1.25, "density_g_per_cm3": 11.5, "volume_Å3_per_atom": 19.47, "magnetic_order": "none", "formation_energy_with_spin_orbit_eV_per_atom": -1.016, "band_gap_with_spin_orbit_eV": 0.0, "states_at_fermi_level_with_spin_orbit_per_eV_per_atom": 0.52, "dimensions_of_bonding": 3, "is_polar": false, "nearest_neighbours_Å": {"Pt–Ge": 2.5, "La–Ge": 3.29}, "neighbours": {"La": "8 Ge (4 at 3.29 and 4 at 3.37 Å) and 8 Pt at 3.36 Å [1 more Ge at 3.81 Å]", "Pt1": "4 Ge at 2.55 Å, 4 Pt at 3.13 Å and 4 La at 3.36 Å", "Pt2": "5 Ge (1 at 2.50 and 4 at 2.52 Å) and 4 La at 3.36 Å", "Ge1": "4 Pt at 2.52 Å, 4 Ge at 3.13 Å and 4 La at 3.29 Å", "Ge2": "5 Pt (1 at 2.50 and 4 at 2.55 Å) and 4 La at 3.37 Å [1 more La at 3.81 Å]"}, "lowest_mixture_of_other_formulas": [{"formula": "La3Pt4Ge6", "space_group": "P2_1/m", "share_of_atoms": 0.52, "formation_energy_eV_per_atom": -1.024, "structure_is_by_analogy": true}, {"formula": "LaPt3Ge2", "space_group": "C2/m", "share_of_atoms": 0.48, "formation_energy_eV_per_atom": -0.924, "structure_is_from": "Alexandria"}], "energy_above_that_mixture_meV_per_atom": -57}, "measured": ["Measured on LaPt2Ge2 (P21/c): band gap 0 eV (a metal, no gap)."], "notes_on_the_results": {"notes": ["The crystal lies 12 meV per atom above another structure of this formula, one from the Materials Project in space group P2_1/c. That structure has a formation energy of −1.045 eV per atom and 19.5 Å³ per atom, and is listed with 20 atoms in its primitive cell. On its own mesh of k-points, that structure's gap is zero in r²SCAN. The Materials Project or the COD lists a sample in that space group.", "The relaxed crystal is itself among the listed phases, one from the Materials Project, and the Materials Project or the COD lists a sample in its space group.", "No lower state came from starting with parallel or opposed spins."]}, "run_times": {"relaxation_and_ground_state": ["The learned potential PET-MAD, first guess at the structure, which DFT may not use (10 atoms): 12 s on 4 vCPUs (AMD EPYC).", "Our DFT code, r²SCAN single point, 9 runs (10 atoms): from 8 s (192 k-points, light settings) to 24 s (192 k-points, spin-polarised, light settings) on 4 vCPUs (AMD EPYC), summing to 2.1 min.", "Our DFT code, r²SCAN single point, 3 runs (20 atoms, spin-polarised, light settings): from 11 s (98 k-points) to 16 s (96 k-points) on 16 vCPUs (AMD EPYC), summing to 43 s.", "Our DFT code, r²SCAN relaxation (10 atoms, 196 k-points, 4 steps): 18 s on 4 vCPUs (AMD EPYC).", "Our DFT code, r²SCAN single point with band energies (10 atoms, 256 k-points, bands at 126 k-points): 12 s on 16 vCPUs (AMD EPYC).", "Our DFT code, r²SCAN single point with density of states (10 atoms, 147 k-points, 1,176-point k-mesh for the density of states): 9 s on 16 vCPUs (AMD EPYC).", "Our DFT code, r²SCAN+SOC single point with density of states (10 atoms, 147 k-points, 1,176-point k-mesh for the density of states): 32 s on 16 vCPUs (AMD EPYC).", "Together these used 36 vCPU-minutes."]}}